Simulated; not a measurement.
{"formula": "Zn2BeCl6", "space_group": "C2/c", "property": "spin–orbit splittings at the band edges", "method": {"name": "r²SCAN with spin–orbit coupling", "program": "dft", "known_error": "In our tests on 11 semiconductors with no atom heavier than tellurium, r²SCAN's split-off energies were typically 5% under the measured ones (in Carrier and Wei, arXiv:cond-mat/0403409), while its gaps are usually too narrow, and its spin splittings have had only one test against measurement (Sakano et al., arXiv:1205.3005)."}, "notes": ["The bands, and so the gap, were made self-consistent with spin–orbit coupling, with no atom moved.", "The crystal has an inversion, which with time reversal keeps every level twofold, so no band's spins are split.", "Coordinates of k are in the reciprocal axes of the conventional cell.", "The remaining notes are on the crystal's structure and ground state.", "The gap of a halide in r²SCAN+rVV10 is typically 25 to 35% too narrow, by our tests."], "caution": "The crystal's structure or ground state is in some doubt; see the notes after the results.", "values": {"r²SCAN_gap_without_the_coupling_eV": 5.18, "r²SCAN_gap_with_the_coupling_eV": 5.18, "valence_top_at": "near k = (0.88, 0, −0.06)", "conduction_bottom_at": "Γ", "valence_spin_splitting_meV": 0, "valence_spin_splitting_coefficient_α_eV_Å": 0, "conduction_spin_splitting_meV": 0, "conduction_spin_splitting_coefficient_α_eV_Å": 0}, "structure": {"cell": {"a": 12.278, "b": 12.932, "c": 5.98, "beta": 115.28}, "sites": [["Zn", "8f", 0.2112, 0.0858, 0.3943], ["Be", "4e", 0, 0.3029, 0.25], ["Cl", "8f", 0.0957, 0.3925, 0.5509], ["Cl", "8f", 0.1104, 0.2203, 0.1459], ["Cl", "8f", 0.1591, 0.0734, 0.7115]], "relaxed_in": "r²SCAN+rVV10", "starting_structure": "a calculated one from the Alexandria database"}, "ground_state": {"method": "r²SCAN+rVV10", "program": "dft", "energy_above_hull_meV_per_atom": 19, "magnetic_order": "none"}, "notes_on_the_results": {"notes": ["Without the coupling, neither edge is a threefold level that lies clear of the other bands, so no split-off energy is given.", "The remaining notes are on the crystal's structure and ground state.", "The crystal's relaxation moved far from the starting structure."]}, "run_times": {"this_property": ["r²SCAN single point (18 atoms, 24 k-points): 14 s on 4 vCPUs (Intel Xeon).", "r²SCAN single point (18 atoms, 90 k-points): 8 s on 16 vCPUs (Intel Xeon).", "r²SCAN single point with band energies (18 atoms, 24 k-points, bands at 65 k-points): 18 s on 16 vCPUs (Intel Xeon).", "r²SCAN single point with band energies (18 atoms, 24 k-points, bands at 10 k-points): 8 s on 4 vCPUs (AMD EPYC).", "r²SCAN+SOC single point with band energies (18 atoms, 24 k-points, with a search for the band edges over many further k-points): 43 s on 16 vCPUs (Intel Xeon).", "Together these used 20 vCPU-minutes."]}}